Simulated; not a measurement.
{"material": "amorphous Hf₅₈Sc₂₃Al₁₉ oxide", "nominal_atomic_percent": {"Al": 6.81, "Hf": 20.79, "O": 64.16, "Sc": 8.24}, "how_its_cells_were_made": "The learned potential PET-MAD-S 1.6 cooled 6 melts of about 101 atoms (starting temperature 3900 to 4500 K) at 86 to 98 K/ps, with its pressure corrected to DFT's, to 45% of their starting temperature, and then to 300 K in a few ps. VASP, in r²SCAN+rVV10 without spin, then relaxed each glass's atoms and volume at 0 K. Springs kept the hot anions from pairing. So fast a quench leaves more disorder than a real glass has, and the composition may really crystallise or unmix.", "cell": "Number 2 of 6. One cell's values scatter about the glass's.", "atoms_in_the_cell": {"Al": 6, "Hf": 21, "O": 63, "Sc": 8}, "structure": {"method": "A learned potential's quench, last relaxed in r²SCAN+rVV10 by our DFT code.", "cubic_cell_side_angstrom": 10.634, "positions_angstrom": {"Al": [[3.55, 1.4, 4.02], [2.98, 8.48, 7.07], [2.56, 6.81, 9.58], [7.27, 6.49, 10.41], [5.12, 3.23, 5.68], [9.77, 5.91, 5.75]], "Hf": [[8.05, 0.87, 10.27], [6.9, 5.77, 6.92], [1.92, 3.67, 5.15], [0.55, 9.43, 10.12], [1.72, 6.96, 4.88], [9.81, 3.33, 8.05], [5.33, 3.77, 1.18], [3.75, 1.2, 0.09], [10.08, 6.75, 2.02], [9.77, 6.59, 8.82], [1.5, 4.24, 0.2], [9.57, 10.01, 2.16], [2.77, 9.4, 2.26], [3.33, 6.23, 2.26], [1.77, 1.11, 7.18], [7.28, 0.95, 6.48], [6.62, 1.35, 2.82], [5.19, 8.74, 4.81], [0.77, 2.1, 2.36], [10.34, 9.34, 6.98], [6.93, 5.36, 3.59]], "O": [[0.94, 2.96, 7.19], [5.13, 2.09, 4.35], [9.4, 1.42, 2.62], [9.41, 8.78, 8.83], [1.32, 8.18, 6.54], [5.59, 4.98, 8.07], [6.24, 7.85, 0.18], [4.75, 2.92, 10.09], [3.63, 3.95, 6.32], [10.31, 6.95, 4.2], [6.2, 10.09, 3.62], [1.16, 5.81, 1.41], [6.89, 3.48, 2.75], [8.96, 4.98, 7.29], [8.39, 9.7, 6.34], [0.79, 5.33, 5.86], [0.14, 8.55, 1.27], [7.61, 6.8, 8.68], [2.76, 1.73, 5.58], [5.25, 5.5, 2.47], [8.52, 8.18, 2.45], [4.38, 8.01, 2.9], [8.65, 5.36, 2.46], [3.59, 7.71, 5.61], [9.55, 7.37, 6.77], [6.58, 7.52, 3.87], [3.57, 7.85, 8.57], [4.92, 10.58, 9.53], [7.35, 0.17, 8.53], [2.51, 2.67, 3.31], [0.72, 10.44, 8.38], [1.99, 2.26, 0.56], [8.17, 5.99, 5.09], [3.17, 1.77, 8.58], [8.93, 2.58, 9.67], [2.38, 10.04, 0.1], [1.1, 0.11, 2.45], [0.22, 2.83, 4.3], [5.77, 2.23, 7.02], [6.88, 4.87, 0.29], [3.15, 10.18, 7.08], [1.92, 7.74, 3.08], [5.77, 10.11, 6.4], [0.94, 7.48, 9.36], [7.66, 1.44, 4.61], [6.16, 4.59, 5.33], [2.66, 5.1, 9.27], [0.03, 4.78, 9.33], [8.98, 1.97, 6.8], [7.09, 2.18, 0.82], [6.38, 7.65, 6.46], [9.85, 0.15, 0.15], [3.21, 7.38, 0.51], [9.57, 9.81, 4.14], [3.39, 4.53, 1.12], [4.74, 1.83, 1.83], [7.55, 10.43, 1.43], [9.05, 6.58, 0.12], [2.63, 5.35, 4.03], [4.54, 9.93, 1.29], [3.51, 10.29, 3.89], [0.39, 0.28, 5.93], [10.49, 3.54, 1.24]], "Sc": [[4.48, 8.78, 10.28], [8.46, 3.72, 1.14], [4.67, 0.6, 7.74], [6.36, 8.75, 2.09], [4.03, 3.86, 8.39], [8.47, 8.16, 4.56], [7.4, 8.81, 7.85], [9.69, 1.25, 4.75]]}}, "density": {"method": "The volume that VASP's r²SCAN+rVV10 gave after the learned potential's quench.", "known_error": "It was 4% from the measured density (root mean square) in 45 oxide glasses and dense films.", "g_per_cm3": 7.29}, "thermal_conductivity": {"method": "Calculated by the harmonic theory of Allen and Feldman, in r²SCAN+rVV10 without spin, by our plane-wave PAW DFT code. That relaxed the cell's atoms again at its volume, to 0.003 eV/Å, and found its force constants by perturbation theory, at 500 eV and Γ. They were interpolated to 4×4×4 wavevectors, with the long-ranged forces of the Born charges. A mode's diffusivity sums its couplings to the others by the heat flux, and we gave that sum's delta function a Gaussian's standard deviation of 1.2 meV, which is four spacings of the lower half of the modes. The modes have Bose–Einstein statistics, and the structure is frozen at every temperature. Anharmonicity, the long free paths of sound waves, any electrons' heat and a film's interfaces are left out.", "known_error": "It usually reads low, and it failed its check on films. For about 55 bulk oxide glasses at room temperature, it gave a median 0.8 of the measured value, and 0.65 to 1.1 for eight in ten. About a quarter of those were measured as diffusivities, which we multiplied by our own heat capacities. For 19 oxide and nitride films the median was 0.8 too, but that range was 0.5 to 1.6, and it predicted the changes between one laboratory's films no better than assuming none. In–Zn and In–Ga–Zn oxides read 0.45 to 0.75, and no oxide of Hf or Zr could be checked. Other temperatures are nearly unchecked, and the cold values can be much lower still, as Si₃N₄'s was at 100 K.", "at_300_k_w_per_m_k": 0.89, "along_x_y_and_z_at_300_k_w_per_m_k": [0.906, 0.9, 0.864], "by_temperature_w_per_m_k": {"100 K": 0.405, "150 K": 0.582, "200 K": 0.718, "250 K": 0.818, "300 K": 0.89, "400 K": 0.982, "500 K": 1.03, "600 K": 1.07}}, "dielectric_response": {"method": "Perturbation theory in r²SCAN+rVV10 by our DFT code, on a shifted 2×2×2 mesh, with the ions' part from the harmonic modes at Γ. One soft mode can dominate that part in a cell.", "known_error": "These weren't themselves checked against measurements. In 356 oxide cells both constants were a median 2% above those of a method in VASP, whose static constant erred by about 25% against measured oxides. That one was 1.6 to 1.8 times too high for five of nine films with much La or Zr, and only 0.4 to 0.6 of the four highest measured constants, those of Nb₂O₅, SrTa₂O₆, LaLuO₃ and a bismuth borate.", "electronic_dielectric_constant": 4.07, "static_dielectric_constant": 16.5, "mean_born_charges_e": {"Al": 2.91, "Hf": 4.91, "O": -2.38, "Sc": 3.69}}, "run_times": ["r²SCAN+rVV10 relaxation, perturbation theory with a field and Allen–Feldman sums in our DFT code (98 atoms): 687 s on 16 vCPUs (AMD EPYC)."]}